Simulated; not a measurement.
{"material": "P3₁12 V₆C₅(0001) on Pm-3m YPd₃(111)", "family": "joints between two conductors", "design": {"substrate": "YPd3", "film": "V6C5", "fit": 1}, "method": "One abrupt interface between two stoichiometric slabs in vacuum, at 0 K, with the film strained to the substrate. Indices are on the axes of each space group's standard setting. Each crystal was relaxed beforehand in r²SCAN+rVV10 in VASP. The learned potential PET-MAD ranked its faces and endings, and with D3 chose the arrangement, and but for magnetic metals and some other magnets set the film's thinning and inner displacements and each slab's far face, which DFT holds as they are. r²SCAN+rVV10 in our DFT code (PAW, 480 eV, dipole correction) relaxed up to 6 Å on each side of the interface, and the same atoms of each slab alone, for up to three pairs of endings. The values are those of the pair with the highest work of separation less the cost of its two cuts, which is the potential's less what the bare slabs gain in DFT.", "check_against_measurements": {"summary": "The works were compared with published values for 30 pairs. The 6 pairs of solid elements, whose values rest on estimated surface energies, were 0.27 J/m² off (root mean square), but the 24 of a metal on a carbide, nitride or boride, mostly measured as liquid drops and then raised by 28% (the median by which the solid metals' calculated surface energies exceed their liquids' measured surface tensions), were 1.3 J/m² too high on average, and their differences hardly beat predicting none (1.15 against 1.26 J/m²). The work functions of 41 faces, nearly all of elements, were 0.31 eV off, and 0.11 eV too low on average. Works between other compounds, and the distance, are unchecked. About a fifth of the library was added after this comparison: most of its magnets, ordered alloys and semimetals, every crystal of over 24 atoms, and those with Pr, Nd or a noble gas.", "properties": {"work of separation": {"bar": "missed, with an error in a change of 1.18 J/m², against a bar of 0.45 and 1.44 for predicting no change", "least_change_taken_as_resolved": "1.45 J/m²"}, "contact potential": {"bar": "missed, with an error in a change of 0.41 eV, against a bar of 0.30 and 0.82 for predicting no change", "least_change_taken_as_resolved": "0.45 eV"}}}, "warnings": ["Only those faces of V₆C₅ that have small cells were tried, so it may have one of lower energy.", "Nothing tests how far the two crystals would react in time, or whether this interface could be grown. Other faces, endings or oxygen contents can give very different values."], "substrate": {"formula": "YPd3", "space_group": "Pm-3m", "lattice_lengths_A": [4.083, 4.083, 4.083], "face": "(111)", "cells_in_the_ending": 1, "outer_planes_before_relaxing": "YPd₃, YPd₃ at 2.4 Å", "on_the_relaxed_bare_face": "each element's outermost atom lies at a depth of 0.0 Å for Y and 0.1 Å for Pd", "bare_work_function_eV": 4.15}, "film": {"formula": "V6C5", "space_group": "P3_112", "lattice_lengths_A": [5.075, 5.075, 14.283], "face": "(0001)", "cells_in_the_ending": 1, "outer_planes_before_relaxing": "C, V₃ at 1.2 Å, C₃ at 2.4 Å (the cut goes through a plane of C₂, and leaves it partly filled, with C)", "on_the_relaxed_bare_face": "each element's outermost atom lies at a depth of 0.0 Å for C and 1.1 Å for V", "note": "The lattice lengths are the unstrained crystal's, and the bare levels the strained film's.", "bare_work_function_eV": 5.52}, "fit": "4 cells of V₆C₅(0001) on 3 of YPd₃(111), with [11-20] along [1-21], in 86.6 Å² and 192 atoms; the film is strained by −1.5% and −1.5% in the plane and +1.0% along its normal", "values": {"work_of_separation_J_per_m2": 4.06, "shortest_distance_across_A": 2.07, "contact_potential_eV": 1.38}, "standard_errors": {}, "definitions": {"work_of_separation_J_per_m2": "The energy to part the interface into two relaxed slabs, with the film still strained.", "shortest_distance_across_A": "The shortest distance between an atom of the substrate and one of the film.", "contact_potential_eV": "The film's work function less the substrate's, on the bare faces that join."}, "search": ["the learned potential PET-MAD, with D3's dispersion, relaxed 32 placings, and has a work of separation of 4.10 J/m² for this one", "YPd₃ ends, before relaxing and in one cell of its face, in YPd₃, YPd₃ at 2.4 Å", "V₆C₅ ends, before relaxing and in one cell of its face, in C, V₃ at 1.2 Å, C₃ at 2.4 Å (the cut goes through a plane of C₂, and leaves it partly filled, with C)", "V₆C₅ is chiral, and the search may have laid it in either hand"], "other_endings": [], "bonding": "shortest distance across 2.07 Å (C–Pd, the film's atom first); contacts within 1.17 times their covalent radii and 0.7 Å of both atoms' shortest: C–Pd 10.4 per nm² at 2.07–2.08 Å, C–Y 3.5 per nm² at 2.39 Å", "structure": {"cell_A": [[0.0, 10.001, 0.0], [-8.661, -5.001, 0.0], [0.0, 0.0, 38.4]], "symbols": "Y Pd Pd Pd Y Pd Pd Pd Y Pd Pd Pd Y Pd Pd Pd Y Pd Pd Pd Y Pd Pd Pd Y Pd Pd Pd Y Pd Pd Pd Y Pd Pd Pd Y Pd Pd Pd Y Pd Pd Pd Y Pd Pd Pd Y Pd Pd Pd Y Pd Pd Pd Y Pd Pd Pd C V V V C C C V V V C C V V V C C C V V V C C V V V C C C V V V C C V V V C C C V V V C C V V V C C C V V V C C V V V C C C V V V C C V V V C C C V V V C C V V V C C C V V V C C V V V C C C V V V C C V V V C C C V V V C C V V V C C C V V V C C V V V C C C V V V C", "substrate_atoms": 60, "positions_from_the_learned_potential_A": [[-5.77, 3.34, 6.72], [-1.45, 0.84, 6.83], [-2.89, 3.34, 6.83], [-4.33, 0.84, 6.83], [-5.78, 0.0, 9.13], [-4.34, 2.51, 9.11], [-2.89, -0.01, 9.11], [-7.21, 2.51, 9.11], [-2.89, 1.67, 11.47], [-7.22, 4.17, 11.47], [-5.77, 1.67, 11.47], [-4.33, 4.17, 11.47], [-5.79, 3.34, 13.83], [-1.47, 0.85, 13.78], [-2.89, 3.3, 13.78], [-4.3, 0.85, 13.78], [-5.67, 0.06, 16.0], [-4.42, 2.56, 16.42], [-2.89, -0.14, 16.42], [-7.3, 2.46, 16.21], [-8.66, -1.66, 6.72], [-4.34, 5.84, 6.83], [-5.78, -1.66, 6.83], [-7.22, -4.16, 6.83], [-0.0, 0.0, 9.13], [-7.23, -2.49, 9.11], [-5.78, 4.99, 9.11], [-1.43, 2.51, 9.11], [-5.77, -3.33, 11.47], [-1.44, 4.17, 11.47], [0.0, 1.67, 11.47], [-7.22, -0.83, 11.47], [-8.65, -1.66, 13.83], [-4.35, 5.83, 13.81], [-5.76, -1.68, 13.81], [-7.21, -4.15, 13.81], [-0.1, 0.07, 15.99], [-7.13, -2.54, 16.21], [-5.79, 5.08, 16.25], [-1.35, 2.55, 16.42], [-2.89, -1.66, 6.72], [-7.22, 0.84, 6.83], [-0.0, 8.34, 6.83], [-1.45, 5.84, 6.83], [-2.89, 5.0, 9.13], [-1.46, 7.51, 9.11], [-0.0, 4.99, 9.11], [-4.32, -2.49, 9.11], [0.0, 6.67, 11.47], [-4.33, -0.83, 11.47], [-2.89, 6.67, 11.47], [-1.44, 9.17, 11.47], [-2.89, 8.32, 13.83], [-7.22, 0.85, 13.81], [-0.02, 8.32, 13.81], [-1.43, 5.83, 13.81], [-2.88, 4.87, 15.99], [-1.37, 7.44, 16.24], [-8.65, 0.08, 16.24], [-4.4, 7.44, 16.23], [-0.04, 6.65, 31.68], [-0.01, 5.09, 30.57], [-3.0, -0.08, 30.57], [-1.37, 7.42, 30.48], [-2.9, 8.31, 29.46], [-1.45, 5.81, 29.45], [-0.01, 8.3, 29.45], [-1.46, -0.76, 28.28], [-2.98, 6.59, 28.28], [-8.58, 1.59, 28.21], [-8.66, -0.04, 27.04], [-2.89, -0.03, 27.04], [-1.45, 5.69, 25.82], [-8.57, 3.37, 25.81], [-2.99, -1.64, 25.75], [-1.46, 9.12, 24.63], [-0.01, 6.64, 24.63], [-2.88, 6.65, 24.63], [-1.36, 7.42, 23.52], [-2.89, 0.09, 23.46], [-0.11, 4.9, 23.45], [-1.45, 5.81, 22.23], [-0.01, 8.3, 22.23], [-0.09, 6.69, 20.99], [-2.89, 6.54, 21.02], [-1.35, 9.19, 20.98], [-1.45, 7.48, 19.81], [-0.01, 4.97, 19.81], [-2.89, -0.02, 19.86], [-2.89, 8.28, 18.76], [-8.58, 3.33, 18.68], [-1.51, 5.88, 18.69], [-2.89, 6.74, 17.48], [-4.37, -0.85, 31.68], [-4.34, -2.41, 30.57], [-7.34, 2.42, 30.57], [-5.7, -0.08, 30.48], [-7.24, 0.81, 29.46], [-5.78, -1.69, 29.45], [-4.34, 0.8, 29.45], [-5.79, 1.74, 28.28], [-7.31, -0.91, 28.28], [-4.25, -0.91, 28.21], [-4.33, 7.46, 27.04], [-7.22, 2.47, 27.04], [-5.78, -1.81, 25.82], [-4.24, 0.87, 25.81], [-7.32, 0.86, 25.75], [-5.79, 1.62, 24.63], [-4.34, -0.86, 24.63], [-7.21, -0.85, 24.63], [-5.69, -0.08, 23.52], [-7.22, 2.59, 23.46], [-4.44, 7.4, 23.45], [-5.78, -1.7, 22.23], [-4.36, 0.79, 22.24], [-4.43, -0.82, 20.99], [-7.23, -0.97, 21.02], [-5.71, 1.68, 20.98], [-5.8, -0.04, 19.81], [-4.33, 7.48, 19.81], [-7.22, 2.47, 19.8], [-7.24, 0.73, 18.76], [-4.26, 0.85, 18.77], [-5.87, -1.67, 18.69], [-7.28, -0.88, 17.48], [-4.37, 4.15, 31.68], [-4.34, 2.59, 30.57], [-7.34, -2.58, 30.57], [-5.7, 4.92, 30.48], [-7.24, 5.81, 29.46], [-5.78, 3.31, 29.45], [-4.34, 5.8, 29.45], [-5.79, -3.26, 28.28], [-7.31, 4.09, 28.28], [-4.25, 4.09, 28.21], [-4.33, 2.46, 27.04], [-7.22, -2.53, 27.04], [-5.78, 3.19, 25.82], [-4.24, 5.87, 25.81], [-7.32, -4.14, 25.75], [-5.79, 6.62, 24.63], [-4.34, 4.14, 24.63], [-7.21, 4.15, 24.63], [-5.69, 4.92, 23.52], [-7.22, -2.41, 23.46], [-4.44, 2.4, 23.45], [-5.77, 3.31, 22.23], [-4.35, 5.8, 22.23], [-4.42, 4.2, 20.99], [-7.21, 4.03, 21.02], [-5.69, 6.69, 20.98], [-5.77, 4.97, 19.81], [-4.33, 2.47, 19.86], [-7.23, -2.53, 19.8], [-7.2, 5.73, 18.76], [-4.27, 5.88, 18.69], [-5.81, 3.33, 18.68], [-7.16, 4.12, 17.48], [-0.04, 1.65, 31.68], [-0.01, 0.09, 30.57], [-3.0, 4.92, 30.57], [-1.37, 2.42, 30.48], [-2.9, 3.31, 29.46], [-1.45, 0.81, 29.45], [-0.01, 3.3, 29.45], [-1.46, 4.24, 28.28], [-2.98, 1.59, 28.28], [-8.58, -3.41, 28.21], [-8.66, 4.96, 27.04], [-2.89, 4.97, 27.04], [-1.45, 0.69, 25.82], [-8.57, -1.63, 25.81], [-2.99, 3.36, 25.75], [-1.46, 4.12, 24.63], [-0.01, 1.64, 24.63], [-2.88, 1.65, 24.63], [-1.36, 2.42, 23.52], [-2.89, 5.09, 23.46], [-0.11, 9.9, 23.45], [-1.44, 0.8, 22.24], [-0.02, 3.3, 22.23], [-0.07, 1.68, 20.99], [-2.89, 1.53, 21.06], [-1.36, 4.2, 20.98], [-1.46, 2.47, 19.87], [-8.64, 4.96, 19.81], [-2.89, 4.99, 19.81], [-2.89, 3.24, 18.84], [-8.64, -1.68, 18.67], [-1.52, 0.85, 18.77], [-2.89, 1.65, 17.46]], "relaxed_positions_A": [[-5.77, 3.34, 6.72], [-1.45, 0.84, 6.83], [-2.89, 3.34, 6.83], [-4.33, 0.84, 6.83], [-5.78, 0.0, 9.13], [-4.34, 2.51, 9.11], [-2.89, -0.01, 9.11], [-7.21, 2.51, 9.11], [-2.89, 1.67, 11.47], [-7.22, 4.17, 11.47], [-5.77, 1.67, 11.47], [-4.33, 4.17, 11.47], [-5.79, 3.34, 13.81], [-1.48, 0.85, 13.79], [-2.89, 3.3, 13.78], [-4.3, 0.85, 13.79], [-5.68, 0.06, 15.99], [-4.41, 2.55, 16.4], [-2.89, -0.13, 16.41], [-7.29, 2.47, 16.26], [-8.66, -1.66, 6.72], [-4.34, 5.84, 6.83], [-5.78, -1.66, 6.83], [-7.22, -4.16, 6.83], [-0.0, 0.0, 9.13], [-7.23, -2.49, 9.11], [-5.78, 4.99, 9.11], [-1.43, 2.51, 9.11], [-5.77, -3.33, 11.47], [-1.44, 4.17, 11.47], [0.0, 1.67, 11.47], [-7.22, -0.83, 11.47], [-8.65, -1.66, 13.81], [-4.36, 5.84, 13.83], [-5.77, -1.68, 13.83], [-7.21, -4.15, 13.82], [-0.1, 0.06, 15.99], [-7.15, -2.53, 16.26], [-5.8, 5.07, 16.28], [-1.37, 2.54, 16.4], [-2.89, -1.66, 6.72], [-7.22, 0.84, 6.83], [-0.0, 8.34, 6.83], [-1.45, 5.84, 6.83], [-2.89, 5.0, 9.13], [-1.46, 7.51, 9.11], [-0.0, 4.99, 9.11], [-4.32, -2.49, 9.11], [0.0, 6.67, 11.47], [-4.33, -0.83, 11.47], [-2.89, 6.67, 11.47], [-1.44, 9.17, 11.47], [-2.89, 8.32, 13.81], [-7.23, 0.85, 13.83], [-0.02, 8.31, 13.83], [-1.43, 5.84, 13.83], [-2.89, 4.87, 15.98], [-1.39, 7.44, 16.27], [-8.65, 0.07, 16.28], [-4.39, 7.45, 16.27], [-0.03, 6.66, 31.7], [-0.0, 5.1, 30.59], [-2.99, -0.08, 30.59], [-1.36, 7.43, 30.5], [-2.89, 8.32, 29.47], [-1.44, 5.81, 29.47], [0.0, 8.31, 29.47], [-1.45, -0.76, 28.3], [-2.97, 6.6, 28.3], [-8.57, 1.59, 28.23], [-8.65, -0.03, 27.06], [-2.88, -0.03, 27.06], [-1.44, 5.7, 25.84], [-8.56, 3.38, 25.83], [-2.98, -1.63, 25.76], [-1.45, 9.13, 24.65], [0.0, 6.64, 24.65], [-2.87, 6.66, 24.65], [-1.35, 7.42, 23.54], [-2.88, 0.09, 23.47], [-0.1, 4.91, 23.46], [-1.45, 5.82, 22.25], [-0.0, 8.31, 22.25], [-0.1, 6.7, 21.01], [-2.89, 6.54, 21.03], [-1.34, 9.2, 21.0], [-1.45, 7.5, 19.83], [-0.01, 4.98, 19.83], [-2.89, -0.01, 19.86], [-2.89, 8.28, 18.75], [-8.58, 3.35, 18.7], [-1.5, 5.88, 18.7], [-2.89, 6.71, 17.51], [-4.36, -0.84, 31.7], [-4.33, -2.4, 30.59], [-7.33, 2.42, 30.59], [-5.69, -0.07, 30.5], [-7.23, 0.82, 29.47], [-5.77, -1.69, 29.47], [-4.33, 0.81, 29.47], [-5.78, 1.74, 28.3], [-7.3, -0.9, 28.3], [-4.24, -0.91, 28.23], [-4.32, 7.47, 27.06], [-7.21, 2.47, 27.06], [-5.77, -1.81, 25.84], [-4.23, 0.88, 25.83], [-7.31, 0.87, 25.76], [-5.78, 1.63, 24.65], [-4.33, -0.86, 24.65], [-7.2, -0.85, 24.65], [-5.68, -0.08, 23.54], [-7.21, 2.59, 23.47], [-4.43, 7.41, 23.46], [-5.78, -1.69, 22.25], [-4.35, 0.8, 22.25], [-4.43, -0.81, 21.01], [-7.22, -0.97, 21.03], [-5.69, 1.7, 21.0], [-5.79, -0.02, 19.83], [-4.33, 7.49, 19.83], [-7.22, 2.47, 19.82], [-7.24, 0.74, 18.78], [-4.26, 0.86, 18.75], [-5.86, -1.65, 18.7], [-7.27, -0.88, 17.51], [-4.36, 4.16, 31.7], [-4.33, 2.6, 30.59], [-7.33, -2.58, 30.59], [-5.69, 4.93, 30.5], [-7.23, 5.82, 29.47], [-5.77, 3.31, 29.47], [-4.33, 5.81, 29.47], [-5.78, -3.26, 28.3], [-7.3, 4.1, 28.3], [-4.24, 4.09, 28.23], [-4.32, 2.47, 27.06], [-7.21, -2.53, 27.06], [-5.77, 3.2, 25.84], [-4.23, 5.88, 25.83], [-7.31, -4.13, 25.76], [-5.78, 6.63, 24.65], [-4.33, 4.14, 24.65], [-7.2, 4.16, 24.65], [-5.68, 4.92, 23.54], [-7.21, -2.41, 23.47], [-4.43, 2.41, 23.46], [-5.78, 3.32, 22.25], [-4.34, 5.81, 22.25], [-4.43, 4.21, 21.01], [-7.21, 4.03, 21.03], [-5.68, 6.7, 21.0], [-5.77, 4.98, 19.83], [-4.32, 2.48, 19.86], [-7.22, -2.53, 19.82], [-7.2, 5.75, 18.78], [-4.28, 5.88, 18.7], [-5.81, 3.34, 18.67], [-7.17, 4.12, 17.51], [-0.03, 1.66, 31.7], [-0.0, 0.1, 30.59], [-2.99, 4.92, 30.59], [-1.36, 2.43, 30.5], [-2.89, 3.32, 29.47], [-1.44, 0.81, 29.47], [0.0, 3.31, 29.47], [-1.45, 4.24, 28.3], [-2.97, 1.6, 28.3], [-8.57, -3.41, 28.23], [-8.65, 4.97, 27.06], [-2.88, 4.97, 27.06], [-1.44, 0.7, 25.84], [-8.56, -1.62, 25.83], [-2.98, 3.37, 25.76], [-1.45, 4.13, 24.65], [0.0, 1.64, 24.65], [-2.87, 1.66, 24.65], [-1.35, 2.42, 23.54], [-2.88, 5.1, 23.47], [-0.1, 9.91, 23.46], [-1.44, 0.81, 22.25], [-0.01, 3.31, 22.24], [-0.09, 1.7, 21.01], [-2.89, 1.53, 21.05], [-1.35, 4.21, 21.0], [-1.46, 2.48, 19.87], [-8.65, 4.98, 19.83], [-2.89, 5.0, 19.83], [-2.89, 3.25, 18.82], [-8.63, -1.66, 18.67], [-1.51, 0.87, 18.75], [-2.89, 1.64, 17.47]], "largest_force_eV_per_A": 0.029}, "run_times": ["structure search with the learned potential PET-MAD and D3 (192 atoms): 349 s on 16 vCPUs (AMD EPYC).", "r²SCAN+rVV10 relaxation of a slab in our DFT code, 3 runs (60 to 192 atoms): 62 to 431 s each on 16 vCPUs (AMD EPYC).", "r²SCAN+rVV10 single point of a slab in our DFT code (192 atoms): 307 s on 60 vCPUs (Intel Xeon).", "r²SCAN+rVV10 single point of a slab in our DFT code, 2 runs (60 to 132 atoms): 35 to 95 s each on 16 vCPUs (AMD EPYC)."]}